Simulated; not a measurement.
{"formula": "MgCrIr2", "space_group": "P4/mmm", "property": "plasma frequency and Fermi velocity", "method": {"name": "r²SCAN", "program": "The DFT code and BoltzTraP2 26.3.1", "known_error": "In our tests on 28 metals, its plasma frequencies missed the measured ones by 13% in the median and were mostly too high, most of all in the magnets Fe and FeSn, at 1.7 and 2.6 times the measured."}, "notes": ["BoltzTraP2 interpolated the bands from 760 irreducible k-points. The sums over the Fermi surface are at 300 K, without spin–orbit coupling, averaged over magnetic domains. The plasma frequency is Drude's, unscreened. All electrons are taken to have one mean free path λ, which isn't calculated. Correlations that make electrons heavier are left out.", "These are the figures of the magnetic order that is given, and can change much with that order.", "The remaining notes are on the crystal's structure and ground state.", "r²SCAN puts the magnetic metals Cr, Fe and Co too low in energy beside many of their compounds, so one that has been made can seem unstable, most of all where that element is among its competing phases.", "r²SCAN can give a metal moments that are too large, or that the real one lacks, and can choose the wrong order."], "caution": "The crystal's structure or ground state is in some doubt; see the notes after the results.", "structure": {"cell": {"a": 3.033, "c": 6.163}, "sites": [["Mg", "1a", 0, 0, 0], ["Cr", "1b", 0, 0, 0.5], ["Ir", "2h", 0.5, 0.5, 0.265]], "relaxed_in": "r²SCAN", "starting_structure": "a calculated one from the Alexandria database"}, "values": {"plasma_frequency_eV": 3.63, "rms_fermi_velocity_1e5_m_per_s": 5.39, "resistivity_times_mean_free_path_1e-16_ohm_m2": 21.6, "lowest_plasma_frequency_eV": 1.42, "highest_plasma_frequency_eV": 4.33, "resistivity_times_mean_free_path_along_best_axis_1e-16_ohm_m2": 15.2, "resistivity_times_mean_free_path_along_worst_axis_1e-16_ohm_m2": 130}, "ground_state": {"method": "r²SCAN", "program": "dft", "energy_above_hull_meV_per_atom": 10, "magnetic_order": "antiferromagnetic"}, "notes_on_the_results": {"notes": ["The plasma frequency is 4.33 eV in the ab plane and 1.42 along c, with a root mean square of 3.63. On their own k-mesh, these sums have 0.25 states per eV and atom at the Fermi level.", "The resistivity times λ is 15.2 × 10⁻¹⁶ Ω m² in the ab plane and 130 along c, with a harmonic mean of 21.6.", "The remaining notes are on the crystal's structure and ground state.", "The crystal's relaxation moved far from the starting structure.", "In its magnetic order, a distortion strains the crystal by up to 0.2%, which is averaged out in the structure that is given."]}, "run_times": {"this_property": ["r²SCAN single point with band energies, 6 runs (8 atoms, 704 k-points, spin-polarised): from 17 s (bands at 115 k-points) to 30 s (bands at 320 k-points) on 16 vCPUs (AMD EPYC), summing to 2.6 min.", "BoltzTraP2, band interpolation and Boltzmann transport, 3 runs (8 atoms): from 10 s (12 bands, 115 irreducible k-points) to 14 s (14 bands, 296 irreducible k-points) on 4 vCPUs (AMD EPYC), summing to 37 s.", "Together these used 44 vCPU-minutes."]}}